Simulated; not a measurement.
{"formula": "CrSb", "space_group": "P6_3/mmc", "property": "altermagnetism and spin splitting", "method": {"name": "r²SCAN", "program": "dft", "known_error": "Its classing of a given order agreed with a second analysis for all 137 antiferromagnets in our tests, and r²SCAN overstated the largest splitting by 40% in the one metal that we set against photoemission (Yang et al., arXiv:2405.12575)."}, "notes": ["A mean splitting is over a k-mesh with points where symmetry allows no splitting, which in our tests made it typically 5% too low, and can hide most of a small one.", "The search can miss an order that alternates from cell to cell, which would be no altermagnet. In our tests on 166 altermagnets that such a search had put below all other sorts of order, a missed one cut that lead by over 25% in a quarter of them, and lay below the altermagnet in two.", "The remaining notes are on the crystal's structure and ground state.", "r²SCAN can give a metal moments that are too large, or that the real one lacks, and can choose the wrong order.", "r²SCAN's large moments on Cr made several metals' volumes over 5% too large in our tests."], "caution": "The crystal's structure or ground state is in some doubt; see the notes after the results.", "structure": {"cell": {"a": 4.171, "c": 5.541}, "sites": [["Cr", "2a", 0, 0, 0], ["Sb", "2c", "1/3", "2/3", 0.25]], "relaxed_in": "r²SCAN", "starting_structure": "a measured one from the Crystallography Open Database"}, "values": {"is_altermagnet": true, "largest_spin_moment_within_a_sphere_μB": 3.24, "wave_type": "g", "mean_splitting_in_the_top_1_eV_of_filled_states_eV": 0.337, "mean_splitting_in_the_bottom_1_eV_of_empty_states_eV": 0.25, "largest_splitting_in_those_filled_states_eV": 1.419, "largest_spin_polarisation_of_a_current_percent": 0, "is_clearly_below_other_sorts_of_order": true, "best_other_order_less_best_altermagnet_meV_per_magnetic_atom": 80}, "measured": ["Measured: ordered moment 2.84 μB (for Cr, 290 K).", "Measured: ordered moment 2.7 μB (hexagonal, for Cr, neutron diffraction).", "Measured: ordered moment 2.7 μB (B8_1 (NiAs type), for Cr, given as 2S, below Neel point, neutron diffraction)."], "ground_state": {"method": "r²SCAN", "program": "dft", "energy_above_hull_meV_per_atom": 0, "magnetic_order": "antiferromagnetic"}, "notes_on_the_results": {"notes": ["In the calculated order, spins are opposed in all of the Cr–Cr pairs at 2.77 Å. The real crystal's pattern can be another.", "It is an altermagnet, of g-wave type. No translation or inversion takes one spin's atoms to the other's, but a sixfold screw rotation does. So the two spins' bands are split, with a sign that changes across four surfaces through Γ. Of the orders that were searched, the best that isn't an altermagnet lies 80 meV per Cr higher.", "The splittings leave out spin–orbit coupling, and are between each band and the same band of the other spin at its k-point. The largest splitting found in the top 1 eV of the filled states is 1.42 eV, between −1.55 and −0.13 eV from the Fermi level, at a point near k = (0.25, 0, 0.25). Bands are paired in order of energy, which understates a splitting where they cross. By its symmetry, a current is unpolarised in every direction. Here k is in the reciprocal axes of the conventional cell.", "The remaining notes are on the crystal's structure and ground state.", "Its volume ends 5% larger than in the measured structure from which it began, which is beyond the usual error."]}}